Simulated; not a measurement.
{"material": "an amorphous solid of 80.5% In₂O₃, 16.5% SnO₂, 3.1% ZnO by moles", "nominal_atomic_percent": {"In": 35.14, "O": 60.58, "Sn": 3.6, "Zn": 0.67}, "how_its_cells_were_made": "The learned potential PET-MAD-S 1.6 cooled 6 melts of about 101 atoms (starting temperature 3200 to 3500 K) at 70 to 670 K/ps, with its pressure corrected to DFT's, to 45% of their starting temperature, and then to 300 K in a few ps. VASP, in r²SCAN+rVV10 without spin, then relaxed each glass's atoms and volume at 0 K. Springs kept the hot anions from pairing. So fast a quench leaves more disorder than a real glass has, and the composition may really crystallise or unmix.", "cells": 6, "density": {"method": "The volume that VASP's r²SCAN+rVV10 gave after the learned potential's quench.", "known_error": "It was 4% from the measured density (root mean square) in 45 oxide glasses and dense films.", "g_per_cm3": 6.89}, "thermal_conductivity": {"method": "Calculated by the harmonic theory of Allen and Feldman, in r²SCAN+rVV10 without spin, by our plane-wave PAW DFT code. That relaxed each cell's atoms again at its volume, to 0.003 eV/Å, and found its force constants by perturbation theory, at 500 eV and Γ. They were interpolated to 4×4×4 wavevectors, with the long-ranged forces of the Born charges. A mode's diffusivity sums its couplings to the others by the heat flux, and we gave that sum's delta function a Gaussian's standard deviation of 0.98 to 1 meV, which is four spacings of the lower half of the modes. The modes have Bose–Einstein statistics, and the structure is frozen at every temperature. Anharmonicity, the long free paths of sound waves, any electrons' heat and a film's interfaces are left out.", "known_error": "It usually reads low, and it failed its check on films. For about 55 bulk oxide glasses at room temperature, it gave a median 0.8 of the measured value, and 0.65 to 1.1 for eight in ten. About a quarter of those were measured as diffusivities, which we multiplied by our own heat capacities. For 19 oxide and nitride films the median was 0.8 too, but that range was 0.5 to 1.6, and it predicted the changes between one laboratory's films no better than assuming none. In–Zn and In–Ga–Zn oxides read 0.45 to 0.75, and no oxide of Hf or Zr could be checked. Other temperatures are nearly unchecked, and the cold values can be much lower still, as Si₃N₄'s was at 100 K.", "numerical_tests": "In tests on three to fourteen oxide cells each, other k-points, a higher cutoff or HSE06 moved the value at 300 K by under 2%. Twice the atoms moved Al₂O₃'s by 2%, and SiO₂'s by −1 ± 8%. VASP's force constants, with our own sum, agreed within 3% in two cells.", "cautions": ["Some of these results are doubtful; see the notes after them."], "at_300_k_w_per_m_k": 0.813, "its_standard_error_over_the_cells": 0.01, "by_cell_at_300_k_w_per_m_k": {"1": 0.875, "2": 0.8, "3": 0.791, "4": 0.839, "5": 0.791, "6": 0.785}, "thermal_diffusivity_at_300_k_mm2_per_s": 0.326, "by_temperature_w_per_m_k": {"100 K": 0.456, "150 K": 0.6, "200 K": 0.699, "250 K": 0.767, "300 K": 0.813, "400 K": 0.869, "500 K": 0.898, "600 K": 0.915}, "notes_on_the_results": {"cautions": ["In cell 4, the Bragg reflections are near or over our limit for a glass, so there may be some crystalline order.", "In cell 5, some interpolated modes away from Γ are imaginary, and are left out."]}}, "minimum_thermal_conductivity": {"method": "Cahill and Pohl's formula, for comparison, with the speeds of sound from Voigt's averages of VASP's r²SCAN+rVV10 elastic constants. For those a learned potential proposed how the ions follow a strain.", "known_error": "For about 75 oxides and nitrides, the value at 300 K was a median 1.0 times the measured one, and 0.7 to 1.6 for eight in ten. Such cells' Young's moduli average about a fifth under the measured ones, so the speeds are probably a tenth low.", "longitudinal_and_transverse_speeds_km_per_s": [4.93, 2.43], "at_300_k_w_per_m_k": 0.88, "at_high_temperature_w_per_m_k": 0.98}, "thermodynamics": {"method": "Our harmonic sums over the same r²SCAN+rVV10 modes of our DFT code, at constant volume.", "known_error": "They weren't checked against measurements. They leave out anharmonicity, expansion, the glass transition and the configurational entropy.", "heat_capacity_j_per_g_k": {"100 K": 0.164, "150 K": 0.237, "200 K": 0.293, "250 K": 0.333, "300 K": 0.362, "400 K": 0.397, "500 K": 0.416, "600 K": 0.427}, "vibrational_entropy_at_300_k_j_per_k_and_mole_of_atoms": 22.3, "zero_point_energy_mev_per_atom": 60.5}, "vibrations": {"method": "Our sums over the same harmonic r²SCAN+rVV10 modes and Allen–Feldman diffusivities of our DFT code, with the cells pooled. A participation ratio is 1 where all atoms share a mode's energy equally.", "known_error": "They weren't checked against measurements. In four cells of various glasses, VASP's wavenumbers agreed within about 5 cm⁻¹ (root mean square). So small a cell describes the lowest band poorly, and overstates a localised mode's participation ratio.", "columns": ["per cent of the modes", "their mean diffusivity in mm²/s", "per cent of the conductivity at 300 K", "their mean participation ratio at Γ", "per cent of the infrared intensity at Γ, by the Born charges of every cell"], "by_wavenumber_per_cm": {"0 to 50": [2.1, 0.834, 6.7, 0.19, 0.4], "50 to 100": [9.7, 0.468, 17.3, 0.28, 1.4], "100 to 150": [12.4, 0.424, 19.8, 0.31, 2.4], "150 to 200": [9.9, 0.381, 13.8, 0.35, 4.2], "200 to 250": [8.4, 0.261, 7.7, 0.35, 5.8], "250 to 300": [6.6, 0.187, 4.1, 0.32, 9.4], "300 to 350": [7.1, 0.227, 5.1, 0.29, 14.7], "350 to 400": [6.9, 0.287, 5.9, 0.28, 17.3], "400 to 450": [7.1, 0.297, 5.8, 0.28, 14.9], "450 to 500": [7.0, 0.276, 5.0, 0.29, 12.0], "500 to 550": [6.6, 0.244, 3.8, 0.26, 6.3], "550 to 600": [6.2, 0.217, 2.9, 0.24, 5.0], "600 to 650": [5.6, 0.152, 1.7, 0.17, 3.2], "650 to 700": [3.1, 0.074, 0.4, 0.07, 2.0], "700 to 750": [1.0, 0.028, 0.0, 0.03, 0.9], "750 to 800": [0.1, 0.003, 0.0, 0.02, 0.0]}}, "dielectric_response": {"method": "Perturbation theory in r²SCAN+rVV10 by our DFT code, on a shifted 2×2×2 mesh, with the ions' part from the harmonic modes at Γ. One soft mode can dominate that part in a cell, so these are medians over every cell.", "known_error": "These weren't themselves checked against measurements. In 356 oxide cells both constants were a median 2% above those of a method in VASP, whose static constant erred by about 25% against measured oxides. That one was 1.6 to 1.8 times too high for five of nine films with much La or Zr, and only 0.4 to 0.6 of the four highest measured constants, those of Nb₂O₅, SrTa₂O₆, LaLuO₃ and a bismuth borate.", "electronic_dielectric_constant": 4.55, "static_dielectric_constant": 16.6, "mean_born_charges_e": {"In": 3.27, "O": -2.16, "Sn": 4.01, "Zn": 2.24}}, "notes_on_the_results": {"remarks": ["1 of the 6 melts showed Bragg peaks at first, and ended amorphous only when cooled again, faster."]}, "run_times": ["r²SCAN+rVV10 relaxation, perturbation theory with a field and Allen–Feldman sums in our DFT code, 6 runs (99 to 102 atoms): 695 to 791 s each on 16 vCPUs (AMD EPYC)."]}